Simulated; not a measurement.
{"formula": "TiNiAu2", "space_group": "Pmmn", "property": "Mössbauer parameters", "of": {"nucleus": "197Au"}, "method": {"name": "r²SCAN", "program": "dft", "known_error": "Those of linear gold(I) were 11 to 38% too small, and those of square-planar gold(III) up to 1.9 mm/s off, most of all where the measured one is near zero. These runs use the DFT code's usual PAW data, as the ground state did."}, "notes": ["The hyperfine field rests on the calculated magnetic order, leaves out its orbital and dipolar parts, which can be as large, and isn't given as a value. It has hardly been tested at this nucleus, and may be several times off.", "Spin–orbit coupling is left out, which can move the gradients at and beside Au. In our tests it moved some heavy elements' by next to nothing, and Bi's in Bi₂Se₃ by over half.", "The gradients are those of the magnetic state, whose order, uneven filling of the orbitals or slight distortion can give a site a gradient or an asymmetry that the structure's symmetry forbids.", "The line was fitted to shifts from −1.47 to +2.45 mm/s, so one outside that range may be further off."], "caution": "The crystal's structure or ground state is in some doubt; see the notes after the results.", "structure": {"origin_choice": 2, "cell": {"a": 4.578, "b": 5.414, "c": 4.864}, "sites": [["Ti", "2a", 0.25, 0.25, 0.1439], ["Ni", "2b", 0.25, 0.75, 0.1471], ["Au", "4e", 0.25, 0.5015, 0.6678]], "relaxed_in": "r²SCAN", "starting_structure": "a calculated one from the Alexandria database"}, "values": {"sites": {"Au": {"isomer_shift_mm_per_s": null, "quadrupole_splitting_mm_per_s": -0.55, "Vzz_1e21_V_per_m2": -4.86, "asymmetry": 0.67, "Vzz_axis": "at 44° to its shortest bond (to Au)", "contact_hyperfine_field_T": null}}}, "ground_state": {"method": "r²SCAN", "program": "dft", "energy_above_hull_meV_per_atom": 72, "magnetic_order": "antiferromagnetic", "kind_of_order_is_decided_in_this_method": false}, "notes_on_the_results": {"notes": ["The parameters are for atoms at rest. Velocities are for the γ ray of 77.3 keV. The splitting has the sign of eQVzz, for the ground level's tabulated quadrupole moment Q of +547 mb (Stone, IAEA, INDC(NDS)-0833, 2021).", "At Au the isomer shift comes out as +3.36 mm/s.", "At Au the calculation gives a contact hyperfine field of size 3.2 T.", "By Löwdin's projections in the DFT code, Au's d orbitals hold 9.60 electrons, and dxy + dx²−y² − (dxz + dyz)/2 − dz² is +0.02, with z along the axis of Vzz. These counts move charge from anions to cations, so they compare only between sites with like neighbours, and to about 0.03 electron. A positive imbalance makes Vzz more positive, but uneven p orbitals, which aren't counted, often outweigh it.", "The isomer shift is against a source in Pt, from the density at the nucleus by a straight line that is fitted to the measured shifts of 12 sites. It misses those by nearly a fifth of their range, so the shift isn't given as a value.", "The remaining notes are on the crystal's structure and ground state.", "The magnetic order is undecided, since the lowest states are too close to rank with confidence. Only some starts reach its moments, and DFT often gives such a metal moments that the real one lacks, so this one's may not be real."]}, "run_times": {"this_property": ["r²SCAN single point with electric field gradients (16 atoms, 792 k-points, spin-polarised): 2.1 min on 16 vCPUs (Intel Xeon).", "r²SCAN single point with electric field gradients on a coarser k-mesh as a check (16 atoms, 392 k-points, spin-polarised): 50 s on 16 vCPUs (Intel Xeon).", "r²SCAN single point (16 atoms, 392 k-points, spin-polarised): 57 s on 16 vCPUs (AMD EPYC).", "Together these used 62 vCPU-minutes."]}}